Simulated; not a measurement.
{"formula": "BaAl2O(BO3)2", "space_group": "R32", "property": "infrared spectrum", "method": {"name": "r²SCAN, from the harmonic vibrations at Γ and the Born charges", "program": "dft", "known_error": "In our tests of r²SCAN on 200 measured infrared and Raman lines of 41 crystals, half of the frequencies were within 1.6% and nine in ten within 7%, soft ones worst, but no intensity was compared with a measurement."}, "notes": ["By symmetry, the optical modes are 5A1, seen in Raman spectra alone; 6A2, seen in infrared spectra alone; and 11E, seen in both Raman and infrared spectra.", "Only a few kinds of bond are examined in naming a mode's motion, so it may also stretch others.", "The lines are at their harmonic, transverse frequencies. Stability away from Γ wasn't calculated. Intensities are areas, averaged over directions and for a mole of the formula as it's written. A relative one has the largest as 100, and is null where symmetry forbids the line. Brackets give the direction of the field that is absorbed. Only the main shares of the kinetic energy are given.", "The remaining notes are on the crystal's structure and ground state.", "The gap in r²SCAN is typically 20 to 30% too narrow, by our tests."], "structure": {"cell": {"a": 5.022, "c": 24.519}, "sites": [["Ba", "3a", 0, 0, 0], ["Al", "6c", 0, 0, 0.4315], ["B", "6c", 0, 0, 0.2632], ["O", "3b", 0, 0, 0.5], ["O", "18f", 0.0269, 0.5748, 0.9328]], "relaxed_in": "r²SCAN", "starting_structure": "a calculated one from the Materials Project"}, "values": {"infrared_active_lines": 17, "strongest_line_cm-1": 1283, "its_intensity_km_per_mol": 5189, "total_intensity_km_per_mol": 9351, "highest_polar_longitudinal_frequency_cm-1": 1407, "lines": [{"frequency_cm-1": 41, "symmetry": "E (⊥ c)", "relative_intensity": 0, "raman_active": true, "kinetic_energy": "O 81%"}, {"frequency_cm-1": 103, "symmetry": "A2 (∥ c)", "relative_intensity": 1, "raman_active": false, "kinetic_energy": "O 60%, Ba 34%"}, {"frequency_cm-1": 111, "symmetry": "E (⊥ c)", "relative_intensity": 0, "raman_active": true, "kinetic_energy": "O 76%"}, {"frequency_cm-1": 121, "symmetry": "E (⊥ c)", "relative_intensity": 3, "raman_active": true, "kinetic_energy": "Ba 44%, O 35%, Al 16%"}, {"frequency_cm-1": 165, "symmetry": "A1", "relative_intensity": null, "raman_active": true, "kinetic_energy": "O 94%", "motion": "turns BO₃ groups"}, {"frequency_cm-1": 219, "symmetry": "A2 (∥ c)", "relative_intensity": 0, "raman_active": false, "kinetic_energy": "O 60%, Ba 24%, Al 15%"}, {"frequency_cm-1": 254, "symmetry": "E (⊥ c)", "relative_intensity": 0, "raman_active": true, "kinetic_energy": "O 82%, Al 16%", "motion": "turns BO₃ groups"}, {"frequency_cm-1": 293, "symmetry": "E (⊥ c)", "relative_intensity": 3, "raman_active": true, "kinetic_energy": "O 92%"}, {"frequency_cm-1": 310, "symmetry": "A1", "relative_intensity": null, "raman_active": true, "kinetic_energy": "O 76%, B 17%", "motion": "shifts BO₃ groups"}, {"frequency_cm-1": 422, "symmetry": "A2 (∥ c)", "relative_intensity": 6, "raman_active": false, "kinetic_energy": "O 46%, Al 43%"}, {"frequency_cm-1": 484, "symmetry": "E (⊥ c)", "relative_intensity": 29, "raman_active": true, "kinetic_energy": "O 58%, Al 41%"}, {"frequency_cm-1": 488, "symmetry": "E (⊥ c)", "relative_intensity": 0, "raman_active": true, "kinetic_energy": "O 60%, Al 39%"}, {"frequency_cm-1": 652, "symmetry": "A1", "relative_intensity": null, "raman_active": true, "kinetic_energy": "Al 71%, B 26%"}, {"frequency_cm-1": 725, "symmetry": "E (⊥ c)", "relative_intensity": 4, "raman_active": true, "kinetic_energy": "O 62%, Al 24%", "motion": "bends BO₃ groups"}, {"frequency_cm-1": 730, "symmetry": "E (⊥ c)", "relative_intensity": 4, "raman_active": true, "kinetic_energy": "O 62%, Al 24%", "motion": "bends BO₃ groups"}, {"frequency_cm-1": 732, "symmetry": "A2 (∥ c)", "relative_intensity": 6, "raman_active": false, "kinetic_energy": "B 77%, O 22%", "motion": "bends BO₃ groups"}, {"frequency_cm-1": 774, "symmetry": "A1", "relative_intensity": null, "raman_active": true, "kinetic_energy": "B 52%, O 31%, Al 17%", "motion": "bends BO₃ groups"}, {"frequency_cm-1": 1070, "symmetry": "A2 (∥ c)", "relative_intensity": 0, "raman_active": false, "kinetic_energy": "O 100%", "motion": "stretches B–O symmetrically"}, {"frequency_cm-1": 1082, "symmetry": "A1", "relative_intensity": null, "raman_active": true, "kinetic_energy": "O 96%", "motion": "stretches B–O symmetrically"}, {"frequency_cm-1": 1103, "symmetry": "A2 (∥ c)", "relative_intensity": 18, "raman_active": false, "kinetic_energy": "O 77%, Al 23%", "motion": "stretches Al–O"}, {"frequency_cm-1": 1283, "symmetry": "E (⊥ c)", "relative_intensity": 100, "raman_active": true, "kinetic_energy": "B 71%, O 29%", "motion": "stretches B–O antisymmetrically"}, {"frequency_cm-1": 1293, "symmetry": "E (⊥ c)", "relative_intensity": 4, "raman_active": true, "kinetic_energy": "B 71%, O 29%", "motion": "stretches B–O antisymmetrically"}]}, "ground_state": {"method": "r²SCAN", "program": "dft", "energy_above_hull_meV_per_atom": 18, "magnetic_order": "none"}, "notes_on_the_results": {"notes": ["The Born charges, as means over directions and each element's atoms, are 2.52 for Ba, 2.74 for Al, 2.10 for B and −1.74 for O. A line's dipole needn't follow from the mean Born charges, since their principal values run from 0.57 to 2.87 for B and from −2.77 to −1.00 for O."]}, "run_times": {"this_property": ["r²SCAN DFPT Γ-point phonons, permittivity and Born charges with their ground state (12 atoms, 64 k-points, further k-points of its own for the field's response): 19 s on 16 vCPUs (AMD EPYC)."]}}